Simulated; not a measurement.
{"material": "amorphous Si₀.₉Dy₀.₁O₁.₉₅ on monolayer WS₂", "family": "amorphous insulators on monolayer channels", "design": {"channel": "WS2", "host": "Si", "guest": "Dy", "share": 0.1, "nitrogen": 0}, "what": "one periodic stack of amorphous Si₀.₉Dy₀.₁O₁.₉₅ and monolayer WS₂, with two interfaces", "formula": "Dy4W12H8O86S24Si38", "method": "A stack is periodic, with one perfect trigonal prismatic sheet of 12 formula units between the two faces of a film of the insulator. The film was melted and quenched alone by the learned potential PET-MAD, with every mass set to 25 u, and four hydrogens on each face, which extra anions balance (two H₂O in an oxide). Restraints kept it within 21 Å, the anions apart, and each hydrogen on an anion near its face. That potential, with D3's dispersion, laid the sheet on the film and set the stack's height. Then r²SCAN+rVV10 relaxed its atoms for up to about eight steps at Γ, and r²SCAN at one other k-point lined up the sheet and the film's middle by the potentials at their atoms. The insulator's edges are medians over 6 cells of the glass alone, which PET-MAD quenched and r²SCAN relaxed. They are from PBE0 with 1/ε∞ of exact exchange, in one snapshot of PET-MAD's zero-point and 300 K vibrations. The sheet is cut from the 2H crystal, as r²SCAN+rVV10 relaxes that. Its edges are the free sheet's in HSE06, each moved as spin–orbit coupling moves r²SCAN's. The code is our DFT code, but for the crystal, the spin–orbit shifts and the glass's ε∞, which are VASP's.", "check_against_measurements": {"summary": "This method failed its check, against 20 barriers for holes by photoemission on MoS₂ and WS₂ of one or more layers. A change of insulator was 1.31 eV off (root mean square), where 0.5 was allowed and predicting no change gives 1.28. The values were 1.0 eV off, and the worst, one each of TiO₂ and ZnO, 2.5 eV. Three changes of channel on silica were 0.95 eV off, against 0.57. Six conduction edges by internal photoemission were from 0.4 eV too low to 1.4 eV too high. These figures are from before hydrogen was tethered to the anions in the melt. The channel's gap, which the barrier for electrons subtracts, is unchecked, as are the density, the permittivity and the bonds.", "properties": {}}, "known_limit": "Where our DFT code holds a lanthanide's 4f shell in the core, it uses pslibrary's PAW files with an added f projector. That projector was set by agreement with VASP, so a repeat in VASP isn't wholly independent.", "caveats": ["The barriers rest on the dipoles of the film's faces, which the potential and the assumed amount of hydrogen set, and the standard errors leave that out. The potential feels no long-range field, and nothing keeps a film unpolarised. So a stack's barriers are for the film's middle, between faces whose own can differ by 2 eV. An insulator that is grown on a sheet may meet it quite differently, and its screening of the sheet's gap isn't included.", "A stack has a gap if r²SCAN gives it over 0.3 eV at its one k-point. The others are averaged in, and the mean is unsound if they are the majority.", "The learned potential treated Dy as Y. DFT has Dy with its 4f shell in the core, so the edges leave out any 4f levels.", "By our own rule, a cell is partly crystallised if its cations' strongest Bragg peak is over half a perfect crystal's. Glassy ones have 0.15 to 0.4 of it, and some lie between.", "The hybrid's gaps of these glasses can miss those of real films by about 2 eV either way. Silica's is 9.9 eV against a measured 8.9 (Afanas'ev and Stesmans, 2000).", "The quick quench leaves defects in some films, such as molecules of water, or silicon with under four anions."], "against_photoemission": "This very pair wasn't compared. In the check's SiO₂ on monolayer WS₂, the barrier for holes is 0.97 eV above one group's measured value. In the check's SiO₂ on multilayer WS₂, the insulator's conduction edge over the channel's valence edge is 0.59 eV above one group's measured value, and the barrier for holes is 0.85 eV above one group's measured value. This design may miss by another amount.", "this_stack": {"electron_barrier_ev": 4.282, "hole_barrier_ev": 2.496, "r2scan_gap_at_one_k_point_ev": 2.069}, "mean_of_all_stacks": {"electron_barrier_ev": 2.61, "hole_barrier_ev": 4.168, "percent_with_a_gap": 100.0}, "partly_crystallised": false, "strongest_bragg_peak_of_the_cations": 0.262, "closest_pair_across_without_hydrogen": {"atoms": "S–O", "angstrom": 3.1}, "hydrogens_on_no_anion": 0, "oxygens_with_two_or_more_hydrogens": 0, "silicons_with_under_four_anions": 0, "quench_ps": 13.8, "structure_from_learned_potential": {"lattice_angstrom": [[10.97, 0.0, 0.0], [-5.485, 9.5, 0.0], [0.0, 0.0, 28.256]], "sites_fractional": [["W", 0.1789, 0.6817, 0.0582], ["S", 0.845, 0.3478, 0.0022], ["S", 0.8459, 0.3486, 0.1127], ["W", 0.3463, 0.015, 0.0586], ["S", 0.0128, 0.6816, 0.0024], ["S", 0.0113, 0.6811, 0.1131], ["W", 0.1797, 0.1818, 0.0573], ["S", 0.846, 0.848, 0.0022], ["S", 0.8464, 0.85, 0.1128], ["W", 0.3461, 0.5154, 0.0575], ["S", 0.0133, 0.182, 0.0017], ["S", 0.0129, 0.1837, 0.1112], ["W", 0.5127, 0.8479, 0.058], ["S", 0.1799, 0.5167, 0.0023], ["S", 0.1788, 0.5142, 0.1127], ["W", 0.5123, 0.3478, 0.0578], ["S", 0.1803, 0.0148, 0.0028], ["S", 0.1785, 0.0161, 0.1132], ["W", 0.6789, 0.6827, 0.0576], ["S", 0.3468, 0.3483, 0.0026], ["S", 0.3457, 0.3488, 0.1128], ["W", 0.8459, 0.0152, 0.057], ["S", 0.5123, 0.6818, 0.0023], ["S", 0.5121, 0.6812, 0.113], ["W", 0.679, 0.1815, 0.0577], ["S", 0.346, 0.8485, 0.0032], ["S", 0.3464, 0.8476, 0.114], ["W", 0.8466, 0.515, 0.0573], ["S", 0.5123, 0.1814, 0.0028], ["S", 0.5137, 0.183, 0.1134], ["W", 0.0127, 0.8481, 0.0578], ["S", 0.6787, 0.5151, 0.0028], ["S", 0.6803, 0.5161, 0.1119], ["W", 0.0126, 0.3495, 0.0569], ["S", 0.6785, 0.0147, 0.0023], ["S", 0.6807, 0.0157, 0.1128], ["O", 0.141, 0.5975, 0.6097], ["O", 0.0851, 0.1841, 0.6829], ["Si", 0.8316, 0.4067, 0.3935], ["O", 0.5796, 0.793, 0.2976], ["O", 0.5127, 0.6839, 0.8578], ["Si", 0.7077, 0.4679, 0.6801], ["O", 0.6852, 0.5598, 0.7206], ["Si", 0.5447, 0.367, 0.5952], ["O", 0.8804, 0.1587, 0.4566], ["O", 0.3624, 0.4915, 0.5268], ["Si", 0.5619, 0.9991, 0.757], ["O", 0.5637, 0.0913, 0.232], ["O", 0.9128, 0.2511, 0.7206], ["O", 0.3424, 0.624, 0.786], ["O", 0.5592, 0.8284, 0.3863], ["O", 0.1416, 0.0982, 0.2804], ["O", 0.6762, 0.3286, 0.4158], ["Si", 0.2765, 0.9842, 0.7381], ["O", 0.8892, 0.4172, 0.7838], ["O", 0.629, 0.4348, 0.2171], ["O", 0.6707, 0.6625, 0.4134], ["O", 0.9842, 0.0052, 0.4799], ["O", 0.435, 0.3446, 0.4443], ["O", 0.8356, 0.3256, 0.3433], ["O", 0.1635, 0.3255, 0.4465], ["Dy", 0.0117, 0.0271, 0.5674], ["Si", 0.8792, 0.2049, 0.335], ["O", 0.1234, 0.0058, 0.63], ["Si", 0.4403, 0.9655, 0.2618], ["O", 0.4291, 0.0231, 0.7534], ["Si", 0.5257, 0.8144, 0.6664], ["Si", 0.0425, 0.8228, 0.741], ["O", 0.9572, 0.4058, 0.425], ["O", 0.8304, 0.5715, 0.6441], ["O", 0.5532, 0.4768, 0.8906], ["Si", 0.2905, 0.3908, 0.5722], ["O", 0.5717, 0.8919, 0.6165], ["O", 0.9677, 0.2048, 0.2867], ["Si", 0.5915, 0.9064, 0.3371], ["O", 0.8652, 0.9235, 0.2806], ["O", 0.1064, 0.9029, 0.5262], ["Si", 0.8087, 0.297, 0.7438], ["Si", 0.5989, 0.5287, 0.2547], ["O", 0.0069, 0.622, 0.8469], ["O", 0.1739, 0.8371, 0.7061], ["Dy", 0.13, 0.8047, 0.5954], ["Si", 0.048, 0.8993, 0.4743], ["O", 0.7452, 0.5229, 0.8251], ["Si", 0.3036, 0.3457, 0.4174], ["O", 0.002, 0.2357, 0.373], ["O", 0.3837, 0.3146, 0.581], ["O", 0.4197, 0.4885, 0.7292], ["O", 0.3127, 0.5658, 0.2797], ["Si", 0.1163, 0.0543, 0.6826], ["O", 0.3185, 0.4859, 0.9085], ["Si", 0.0065, 0.2861, 0.4285], ["Si", 0.5233, 0.2583, 0.4414], ["O", 0.9406, 0.6059, 0.5605], ["O", 0.5876, 0.0397, 0.5396], ["O", 0.2668, 0.1084, 0.7107], ["O", 0.17, 0.9659, 0.4343], ["O", 0.9868, 0.0993, 0.2075], ["O", 0.689, 0.1549, 0.7697], ["O", 0.3713, 0.4236, 0.8218], ["Si", 0.8726, 0.7869, 0.3006], ["Si", 0.8295, 0.6908, 0.4031], ["O", 0.8861, 0.7926, 0.5903], ["Si", 0.5033, 0.7352, 0.8045], ["Si", 0.8221, 0.6256, 0.5888], ["O", 0.8299, 0.0261, 0.542], ["O", 0.5441, 0.2185, 0.4933], ["O", 0.8056, 0.3038, 0.5285], ["O", 0.881, 0.798, 0.3574], ["O", 0.3565, 0.7106, 0.6706], ["Si", 0.9848, 0.0771, 0.2637], ["O", 0.2942, 0.9663, 0.2565], ["O", 0.9354, 0.67, 0.7602], ["Dy", 0.2769, 0.369, 0.3135], ["O", 0.5416, 0.6281, 0.2283], ["O", 0.194, 0.5846, 0.5019], ["O", 0.1587, 0.9248, 0.7815], ["Si", 0.4844, 0.9012, 0.57], ["Si", 0.8389, 0.0161, 0.4867], ["O", 0.4277, 0.1239, 0.4068], ["Si", 0.1733, 0.9652, 0.2908], ["O", 0.3463, 0.9024, 0.5869], ["O", 0.5598, 0.3843, 0.6526], ["Si", 0.24, 0.5678, 0.6439], ["O", 0.1603, 0.3447, 0.7617], ["Si", 0.4395, 0.5158, 0.8698], ["O", 0.479, 0.4216, 0.2895], ["O", 0.4279, 0.8166, 0.2329], ["O", 0.2425, 0.2001, 0.3825], ["Si", 0.3179, 0.4656, 0.7738], ["O", 0.5869, 0.2505, 0.5827], ["O", 0.9893, 0.9178, 0.7132], ["Si", 0.3561, 0.6266, 0.5059], ["Si", 0.5801, 0.6208, 0.7231], ["O", 0.7662, 0.4331, 0.9093], ["O", 0.9252, 0.7549, 0.4498], ["O", 0.5784, 0.933, 0.7086], ["Dy", 0.0169, 0.4579, 0.5472], ["O", 0.5972, 0.7181, 0.6779], ["O", 0.1243, 0.2803, 0.566], ["O", 0.028, 0.8205, 0.281], ["O", 0.4478, 0.6575, 0.4564], ["O", 0.3192, 0.4971, 0.617], ["O", 0.8548, 0.5633, 0.3845], ["O", 0.448, 0.7649, 0.5379], ["O", 0.3435, 0.4643, 0.3784], ["O", 0.741, 0.0513, 0.3373], ["O", 0.4757, 0.947, 0.3155], ["O", 0.1392, 0.4544, 0.6836], ["O", 0.7486, 0.6416, 0.2802], ["Si", 0.6546, 0.4218, 0.869], ["O", 0.5369, 0.8956, 0.8018], ["Si", 0.2658, 0.0655, 0.393], ["O", 0.2283, 0.9793, 0.3437], ["Si", 0.8951, 0.5586, 0.8032], ["O", 0.7096, 0.8827, 0.4615], ["Si", 0.0771, 0.3081, 0.711], ["Si", 0.6409, 0.2057, 0.5357], ["O", 0.6592, 0.5201, 0.5722], ["O", 0.6128, 0.716, 0.771], ["O", 0.5528, 0.2604, 0.8528], ["O", 0.7442, 0.3573, 0.7055], ["Si", 0.46, 0.6847, 0.2617], ["Si", 0.5946, 0.7531, 0.4306], ["H", 0.5711, 0.1828, 0.2299], ["H", 0.4002, 0.807, 0.1994], ["H", 0.9888, 0.0309, 0.1866], ["H", 0.6727, 0.4764, 0.1871], ["H", 0.5923, 0.2165, 0.8334], ["H", 0.8631, 0.5032, 0.9031], ["H", 0.1033, 0.649, 0.8408], ["H", 0.2618, 0.3909, 0.9195]]}, "structure_after_r2scan": {"lattice_angstrom": [[10.97, 0.0, 0.0], [-5.485, 9.5, 0.0], [0.0, 0.0, 28.256]], "sites_fractional": [["W", 0.258, 0.7523, 0.059], ["S", 0.9251, 0.4193, 0.0031], ["S", 0.9247, 0.4192, 0.1142], ["W", 0.4249, 0.0859, 0.0593], ["S", 0.092, 0.7527, 0.0031], ["S", 0.0913, 0.7524, 0.1144], ["W", 0.2588, 0.2529, 0.0588], ["S", 0.9249, 0.9192, 0.0033], ["S", 0.9251, 0.9192, 0.1137], ["W", 0.425, 0.5859, 0.0589], ["S", 0.0921, 0.2533, 0.0031], ["S", 0.0924, 0.2539, 0.1138], ["W", 0.5919, 0.9192, 0.0588], ["S", 0.2588, 0.5869, 0.0034], ["S", 0.2585, 0.5859, 0.1146], ["W", 0.5914, 0.4187, 0.059], ["S", 0.2591, 0.0861, 0.0034], ["S", 0.2578, 0.0861, 0.1146], ["W", 0.7576, 0.7525, 0.0588], ["S", 0.4258, 0.4194, 0.0035], ["S", 0.4248, 0.4192, 0.1145], ["W", 0.925, 0.0867, 0.0586], ["S", 0.5912, 0.7523, 0.0031], ["S", 0.5914, 0.7528, 0.1144], ["W", 0.7579, 0.2524, 0.0586], ["S", 0.4248, 0.9195, 0.0036], ["S", 0.4249, 0.9181, 0.1147], ["W", 0.9252, 0.5861, 0.0586], ["S", 0.5902, 0.2516, 0.0034], ["S", 0.5921, 0.2524, 0.1145], ["W", 0.0922, 0.9193, 0.0587], ["S", 0.7576, 0.5861, 0.0034], ["S", 0.759, 0.5864, 0.114], ["W", 0.092, 0.42, 0.0587], ["S", 0.758, 0.0859, 0.003], ["S", 0.7585, 0.0862, 0.1143], ["O", 0.1173, 0.5763, 0.6091], ["O", 0.0635, 0.1601, 0.682], ["Si", 0.8107, 0.3913, 0.3934], ["O", 0.5581, 0.776, 0.299], ["O", 0.4892, 0.6592, 0.8575], ["Si", 0.6876, 0.4473, 0.6793], ["O", 0.6675, 0.5416, 0.7194], ["Si", 0.5227, 0.3452, 0.5948], ["O", 0.8618, 0.1448, 0.4584], ["O", 0.3398, 0.4688, 0.5254], ["Si", 0.5394, 0.9768, 0.7573], ["O", 0.5455, 0.0756, 0.2334], ["O", 0.8916, 0.2284, 0.7197], ["O", 0.3215, 0.6004, 0.7851], ["O", 0.5378, 0.815, 0.3874], ["O", 0.1207, 0.0842, 0.2785], ["O", 0.6553, 0.3118, 0.4157], ["Si", 0.2548, 0.9625, 0.7391], ["O", 0.8696, 0.3945, 0.7829], ["O", 0.6162, 0.4333, 0.2129], ["O", 0.65, 0.6487, 0.4128], ["O", 0.9624, 0.988, 0.4805], ["O", 0.4142, 0.3271, 0.4435], ["O", 0.8155, 0.3109, 0.3434], ["O", 0.1447, 0.3117, 0.4454], ["Dy", 0.9906, 0.0064, 0.5674], ["Si", 0.8581, 0.1894, 0.3355], ["O", 0.1036, 0.9814, 0.6296], ["Si", 0.4197, 0.9513, 0.2628], ["O", 0.406, 0.0007, 0.756], ["Si", 0.5019, 0.7923, 0.6663], ["Si", 0.0212, 0.8006, 0.7414], ["O", 0.9363, 0.3902, 0.4251], ["O", 0.8095, 0.5494, 0.6426], ["O", 0.5339, 0.4559, 0.8903], ["Si", 0.2686, 0.369, 0.5711], ["O", 0.5476, 0.8708, 0.6164], ["O", 0.9486, 0.192, 0.2877], ["Si", 0.5697, 0.891, 0.3378], ["O", 0.8449, 0.9104, 0.2796], ["O", 0.0848, 0.8841, 0.526], ["Si", 0.7878, 0.2748, 0.7428], ["Si", 0.5805, 0.5187, 0.2525], ["O", 0.9854, 0.5969, 0.8471], ["O", 0.1541, 0.8141, 0.7075], ["Dy", 0.1065, 0.7837, 0.5953], ["Si", 0.0267, 0.8829, 0.474], ["O", 0.724, 0.496, 0.8252], ["Si", 0.2837, 0.3296, 0.4164], ["O", 0.9769, 0.2151, 0.3743], ["O", 0.362, 0.2935, 0.5804], ["O", 0.4004, 0.4664, 0.7279], ["O", 0.2925, 0.5486, 0.2792], ["Si", 0.0953, 0.0308, 0.682], ["O", 0.2941, 0.4541, 0.9075], ["Si", 0.9858, 0.2705, 0.429], ["Si", 0.5019, 0.2401, 0.4409], ["O", 0.9188, 0.5858, 0.559], ["O", 0.563, 0.0168, 0.5385], ["O", 0.2458, 0.0852, 0.7103], ["O", 0.1482, 0.9514, 0.434], ["O", 0.9616, 0.0928, 0.2072], ["O", 0.668, 0.1329, 0.7689], ["O", 0.3523, 0.4002, 0.8205], ["Si", 0.8525, 0.7742, 0.2998], ["Si", 0.8083, 0.6758, 0.4025], ["O", 0.863, 0.7711, 0.5892], ["Si", 0.4818, 0.7117, 0.8042], ["Si", 0.7999, 0.6045, 0.5877], ["O", 0.8087, 0.008, 0.5431], ["O", 0.5206, 0.1975, 0.4927], ["O", 0.7813, 0.2818, 0.5282], ["O", 0.8606, 0.7832, 0.3567], ["O", 0.333, 0.687, 0.6701], ["Si", 0.9634, 0.065, 0.2628], ["O", 0.2749, 0.9539, 0.2564], ["O", 0.9143, 0.6485, 0.7611], ["Dy", 0.2585, 0.3535, 0.3117], ["O", 0.5229, 0.6194, 0.2275], ["O", 0.1706, 0.561, 0.5012], ["O", 0.1353, 0.905, 0.7819], ["Si", 0.4609, 0.8789, 0.5697], ["Si", 0.8178, 0.0002, 0.4878], ["O", 0.4063, 0.1073, 0.4057], ["Si", 0.152, 0.9516, 0.2899], ["O", 0.3225, 0.8793, 0.5865], ["O", 0.5388, 0.3638, 0.6521], ["Si", 0.2166, 0.5455, 0.643], ["O", 0.1406, 0.3219, 0.7604], ["Si", 0.4181, 0.4909, 0.8689], ["O", 0.4586, 0.4051, 0.2853], ["O", 0.4071, 0.8018, 0.2344], ["O", 0.221, 0.184, 0.3817], ["Si", 0.2986, 0.4427, 0.7726], ["O", 0.5629, 0.2269, 0.5825], ["O", 0.9681, 0.8936, 0.7122], ["Si", 0.3334, 0.6048, 0.5055], ["Si", 0.5602, 0.6001, 0.7223], ["O", 0.7505, 0.421, 0.9116], ["O", 0.9038, 0.739, 0.4493], ["O", 0.5515, 0.9104, 0.7084], ["Dy", 0.993, 0.4372, 0.5469], ["O", 0.5761, 0.6984, 0.6775], ["O", 0.1031, 0.2568, 0.5651], ["O", 0.0071, 0.8065, 0.2799], ["O", 0.4263, 0.6399, 0.4562], ["O", 0.2965, 0.477, 0.6151], ["O", 0.8325, 0.5473, 0.3842], ["O", 0.4243, 0.7412, 0.5383], ["O", 0.326, 0.4475, 0.3768], ["O", 0.719, 0.0359, 0.337], ["O", 0.4526, 0.9298, 0.3163], ["O", 0.1165, 0.43, 0.682], ["O", 0.7281, 0.629, 0.2793], ["Si", 0.6369, 0.401, 0.8707], ["O", 0.5171, 0.873, 0.8019], ["Si", 0.244, 0.0495, 0.3924], ["O", 0.2056, 0.9642, 0.3429], ["Si", 0.8746, 0.5347, 0.8032], ["O", 0.6886, 0.8682, 0.4619], ["Si", 0.0558, 0.2847, 0.7101], ["Si", 0.6164, 0.1831, 0.5351], ["O", 0.6371, 0.4974, 0.5712], ["O", 0.5918, 0.6929, 0.7708], ["O", 0.5366, 0.2365, 0.8575], ["O", 0.7242, 0.3365, 0.7046], ["Si", 0.4398, 0.6705, 0.2624], ["Si", 0.5738, 0.7382, 0.4309], ["H", 0.5531, 0.1666, 0.2295], ["H", 0.3967, 0.8, 0.2], ["H", 0.9527, 0.0224, 0.1847], ["H", 0.6958, 0.4873, 0.1925], ["H", 0.574, 0.1917, 0.8376], ["H", 0.847, 0.4887, 0.9039], ["H", 0.084, 0.6341, 0.8411], ["H", 0.2254, 0.3563, 0.9116]]}, "definitions": "The barrier for holes is the channel's valence edge less the insulator's, and that for electrons is the insulator's conduction edge less the channel's. By our own rule, the glass's valence edge passes over one filled level for every 20 anions, which in oxides usually puts it 0.2 to 0.7 eV under the highest, and with nitrogen can put it further. Its conduction edge passes over up to as many empty levels that are spread over fewer than ten atoms.", "run_times": ["r²SCAN and HSE06 on the channel in our DFT code, 2 runs (3 to 12 atoms): 22 to 28 s each on 16 vCPUs (AMD EPYC, Intel Xeon).", "melt, quench and vibrations of the glass with PET-MAD, 6 runs (115 atoms): 2,038 to 2,723 s each on 4 vCPUs (AMD EPYC).", "r²SCAN relaxation of the glass in our DFT code, 6 runs (115 atoms): 139 to 423 s each on 16 vCPUs (AMD EPYC, Intel Xeon).", "levels of the glass in our DFT code, once with HSE06 and twice with dielectric-dependent PBE0, 6 runs (115 atoms): 228 to 382 s each on 16 vCPUs (AMD EPYC, Intel Xeon).", "melt and quench of the film with PET-MAD, 16 runs (136 atoms): 993 to 2,637 s each on 4 vCPUs (AMD EPYC, Intel Xeon).", "relaxation of the sheet on the film with PET-MAD and D3, 16 runs (172 atoms): 380 to 764 s each on 4 vCPUs (AMD EPYC, Intel Xeon).", "r²SCAN+rVV10 relaxation of the stack in our DFT code, 16 runs (172 atoms): 60 to 128 s each on 16 vCPUs (AMD EPYC, Intel Xeon)."]}